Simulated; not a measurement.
{"property": "migration barrier of a dopant or an impurity", "host": "Y2O3", "host_structure": "bixbyite", "guest": "He", "defect": "interstitial He", "charge": 0, "unpaired_electrons": 0, "choice_of_charge": "Only this charge was tried. It needn't be the stable one at a given Fermi level.", "definition": "The highest point of the lowest path that was found on which the guest can travel without end in at least one direction, counted from the defect's lowest form (a form is a relaxed local minimum), at a fixed charge and spin. As for diffusion in equilibrium, the path needn't pass through that form, though a guest that starts there has to get out of it first. The guest may take a host atom's site while that atom stays beside it (within 3.3 Å for the lowest form, unless the path has a lower one, and about 4.7 Å on the way, or 0.3 Å more in the larger cell). It leaves out the energy to form the defect, and any trapping at others.", "method": "Plane-wave PAW DFT in our DFT code, on the host's r²SCAN lattice, with the supercell fixed and all atoms free. Forms were relaxed from many starts and joined by climbing-image elastic bands, in r²SCAN at 420 eV, in 80 sites with one mean-value k-point. The search then went on from its low forms and hops in 320 sites with the Γ point. In all it took 72 relaxations and 19 bands in r²SCAN. r²SCAN's barrier is from single points on the deciding structures, at 520 eV with one mean-value k-point. HSE06's adds to each of those the change from r²SCAN to HSE06 in the 80-site cell, where both relaxed the forms and the bands. HSE06 had no search of its own. The barrier has no spin polarisation. Single points at 420 eV, with the searches' k-points, then tested the lowest form and the highest saddle against r²SCAN's triplet and, if that lay under 2.5 eV above, against a start with opposite spins. Warnings about magnetism can come from those. There is no zero-point, thermal, spin–orbit or added dispersion term.", "known_errors": "Against measured barriers of interstitials, r²SCAN missed 13 in covalent semiconductors, mostly silicon, by 0.11 eV on average (at worst 0.75 too low); 5 of H, Li and He in TiO₂, SnO₂ and In₂O₃ by 0.42 eV on average (at worst 1.15 too low); and 10 loosely measured ones, most in nitrides, by 0.43 eV on average (at worst 1.15 too low). HSE06 did about as well. None was of a halogen or in HfO₂, ZrO₂ or Al₂O₃, and a measured barrier can include trapping or be along a harder direction. The search can miss a lower form or path. A second one, with other random starts and twice the effort, moved 3 of 97 barriers by over 0.1 eV. VASP, on the same structures, came within 0.02 eV of 18 r²SCAN barriers of closed-shell defects in hosts with a gap, on average, and 0.11 at worst.", "migration_barrier_eV": {"r2SCAN": 0.85, "HSE06": 0.82}, "r2SCAN_barrier_is_for_travel": "in all three dimensions", "directions": {"about": "These are r²SCAN's as relaxed, and those by extent count from form A. Directions and planes are in the conventional cell, and stand for their equivalents, which together may span more dimensions than one path does. All but the lowest had a lighter search, and so are upper bounds.", "r2SCAN_barriers_by_extent_of_travel_eV": {"in all three dimensions": 0.85}}, "path": {"about": "Structures and energies here are r²SCAN's as relaxed, before the final single points, and energies count from form A. A letter stands for all of a form's copies by symmetry, and a hop may be taken either way. Up to five of the lowest forms are listed, with those on the path. Other atoms than those named may lie well off their sites.", "forms": {"A": {"r2SCAN_energy_eV": 0.0, "is": "He between the sites. Nearest to the guest are 6 O at 2.45 to 2.48 Å and 4 Y at 2.47 to 2.48 Å."}, "B": {"r2SCAN_energy_eV": 0.17, "is": "He between the sites. Nearest to the guest are 6 O at 2.38 Å and at least 6 Y at 2.69 Å."}, "C": {"r2SCAN_energy_eV": 0.46, "is": "He between the sites. Nearest to the guest are 4 O at 2.19 to 2.26 Å, 1 Y at 2.25 Å, 2 O at 2.53 Å and 4 Y at 2.67 to 2.69 Å."}}, "hops": [{"hop": 1, "between": ["C", "A"], "largest_moves": "He by 2.4 Å", "r2SCAN_energies_along_it_eV": [0.46, 0.64, 0.85, 0.63, 0.18, 0.0], "is_the_highest": true}], "a_sequence_of_hops_that_repeats": [1, 1], "at_the_highest_saddle": "Nearest to the guest are 3 O at 2.07 to 2.10 Å and 2 Y at 2.29 to 2.35 Å."}, "r2SCAN_as_relaxed_by_sites_in_the_supercell_eV": {"80": 0.85, "320": 0.85, "80, for the larger cell's form and saddle": 0.85}, "structures": {"about": "The cells are the host's r²SCAN ones. The atoms are those within 4.5 Å of the guest, in Å from it, as r²SCAN relaxed them. The saddle needn't lie beside the lowest form.", "space_group": "Ia-3 (206)", "conventional_cell_ang": [[10.609, 0.0, 0.0], [0.0, 10.609, 0.0], [0.0, 0.0, 10.609]], "supercell_ang": [[-10.609, 10.609, 10.609], [10.609, -10.609, 10.609], [10.609, 10.609, -10.609]], "lowest_form": ["He 0.00 0.00 0.00", "O -0.38 -0.03 -2.42", "O 2.43 -0.38 0.03", "O -0.03 2.43 0.38", "Y -1.43 -1.43 1.43", "O 0.08 -2.47 0.03", "O -2.47 -0.03 -0.08", "Y 1.25 -1.42 -1.59", "Y -1.42 1.60 -1.25", "O -0.03 0.08 2.48", "Y 1.60 1.25 1.43", "O 2.51 0.08 -2.85", "O 0.08 2.85 -2.51", "O 2.85 2.51 -0.07", "O -2.79 -2.91 0.38", "O -2.91 -0.37 2.79", "O -0.37 -2.79 2.91", "O -0.03 -2.91 -2.85", "O -2.91 2.85 0.03", "O 2.85 -0.03 2.91", "Y -1.41 -3.72 -1.24", "Y -3.72 1.24 1.41", "Y 1.24 -1.41 3.72", "Y 0.89 1.24 -3.89", "Y 3.90 0.89 -1.24", "Y 1.24 3.90 -0.89", "Y -1.41 -1.41 -3.89", "Y -1.41 3.90 1.41", "Y 3.90 -1.41 1.41", "Y -4.07 -1.41 -0.89", "Y 0.90 -4.07 1.41", "Y -1.41 0.90 4.07"], "highest_saddle": ["He 0.00 0.00 0.00", "O 0.98 0.66 1.70", "O 0.98 -1.77 -0.49", "O -1.64 0.79 -1.04", "Y -0.49 2.17 0.56", "Y -0.48 -0.88 -2.12", "Y 2.57 -0.54 0.58", "Y -2.80 -0.50 0.53", "O -1.94 1.09 1.91", "O -1.94 -2.12 -0.83", "O -1.49 -1.78 2.03", "Y -0.45 -0.17 3.22", "Y -0.45 -3.19 0.55", "O 0.58 0.75 -3.24", "O 1.02 3.16 -0.82", "O 3.34 1.08 -0.81", "Y 2.19 2.13 -2.44", "O 0.56 3.51 2.04", "O -1.84 3.64 -0.48", "O 1.03 -2.13 -3.37", "Y 2.20 2.14 2.88", "Y -3.16 2.16 -1.78", "Y 2.20 -3.19 -1.75", "O 3.83 -1.80 -0.93", "O 3.83 0.76 2.06", "O 3.37 -2.13 1.95", "O -1.84 -1.68 -3.71"]}, "warnings_in_any_run_including_those_set_aside": {"cutoff_below_recommended": "The cutoff of 420 eV is below the recommended 700 eV.", "neb_end_point": "The first end point is at least 0.455 eV higher than another geometry on the same side of the energy maximum, so the barrier from this end point is underestimated.", "lost_moment": "An atom or the cell lost its initial magnetic moment."}, "run_times": ["a first look at one charge, with several r²SCAN relaxations side by side, in our DFT code (81 atoms): 142 s on 16 vCPUs (AMD EPYC).", "a stretch of the search, which is many r²SCAN relaxations and elastic bands, in our DFT code, 2 runs (81 to 321 atoms): 1,344 to 1,762 s each on 16 vCPUs (AMD EPYC).", "r²SCAN single point, in our DFT code, 2 runs (81 atoms): 20 to 21 s each on 16 vCPUs (AMD EPYC).", "r²SCAN single point, at the higher cutoff and on the finer mesh, in our DFT code, 3 runs (321 atoms): 169 to 195 s each on 16 vCPUs (AMD EPYC).", "relaxations in r²SCAN and then in HSE06, in our DFT code, 2 runs (81 atoms): 159 to 183 s each on 16 vCPUs (AMD EPYC).", "elastic bands in r²SCAN and then in HSE06, with their ends' relaxations, in our DFT code (81 atoms): 418 s on 16 vCPUs (AMD EPYC).", "HSE06 single point, in our DFT code (81 atoms): 164 s on 16 vCPUs (AMD EPYC).", "r²SCAN single points that test a closed shell against spin-polarised states, in our DFT code, 3 runs (81 to 321 atoms): 53 to 399 s each on 16 vCPUs (AMD EPYC)."]}